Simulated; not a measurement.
{"formula": "NiCr3(SO4)6", "space_group": "R3", "property": "surface energy and work function", "of": {"face": "(1 0 -1 1)", "terminations": ["O (out of SO), with O at 0.85 Å, S (out of SO) at 1.35 Å and O at 1.47 Å beneath it as cut", "O (out of SO), with Ni at 0.73 Å, S (out of SO) at 1.41 Å and 2 O at 1.67 Å beneath it as cut"]}, "method": {"name": "r²SCAN on a slab", "program": "dft", "known_error": "In our r²SCAN tests on four faces of Fe and Ni, work functions were 0.25 to 1.0 eV too low, and Fe's mean surface energy matched measurement; other magnets' are untested."}, "notes": ["The slab was started in the crystal's magnetic order, and no other was tried at the face.", "The surface stress is rough: in our test on one face of a metal, it went from 0.8 to 1.9 N/m with the mesh and the thickness.", "The moments are sizes, for each element's outermost atoms, however deep those lie. Each is within a sphere whose radius is about 0.4 of its atom's shortest bond, so a change in that bond at the face changes the value by that alone.", "The cut isn't flat, but goes round some atoms.", "The cut breaks 4.8 Cr–O (1.95 to 1.96 Å) and 4.8 Ni–O (2.01 to 2.03 Å) bonds per nm², for the two new faces together.", "The slab's two sides differ, so its energy and stress are their means, and any pair of numbers is in the order of the terminations.", "In r²SCAN+U (U = 2.4 eV on Ni and 1 eV on Cr) the crystal has a gap of 0.08 eV. Here it's relaxed and cut without the U, which our slabs keep only for closed shells, or for magnets with a clear gap. The slab's d or f electrons may still have settled in other orbitals than the crystal's, which isn't checked directly.", "The slab's atoms weren't shaken in DFT, so any distortion that orders the orbitals at the face may have been missed. In our tests with a U on six faces whose ions have a choice of orbitals, shaking lowered two surface energies, by 12 and 23%.", "The slab is bare and stoichiometric. A learned potential (PET-OMat) chose its cut and starting positions, from which r²SCAN relaxed it, with its middle held. A reconstruction may have been missed, and no other thickness was tried.", "The remaining notes are on the crystal's structure and ground state.", "Without a U, r²SCAN can turn an insulating oxide or halide with moments into a metal.", "r²SCAN can give a metal moments that are too large, or that the real one lacks, and can choose the wrong order."], "caution": "Some of these results are doubtful; see the notes after them.", "structure": {"cell": {"a": 8.129, "c": 22.02}, "sites": [["Ni", "3a", 0, 0, -0.0003], ["Cr", "3a", 0, 0, 0.2063], ["Cr", "3a", 0, 0, 0.4936], ["Cr", "3a", 0, 0, 0.6994], ["S", "9b", 0.002, 0.7116, 0.0991], ["S", "9b", 0.0491, 0.3776, 0.2673], ["O", "9b", -0.0097, 0.1924, 0.5424], ["O", "9b", 0.0427, 0.8312, 0.4415], ["O", "9b", 0.0856, 0.8592, 0.7497], ["O", "9b", 0.0874, 0.8557, 0.0518], ["O", "9b", 0.1408, 0.6828, 0.824], ["O", "9b", 0.1626, 0.4647, 0.9287], ["O", "9b", 0.1886, 0.4307, 0.6142], ["O", "9b", 0.197, 0.443, 0.3159]], "relaxed_in": "r²SCAN", "starting_structure": "a calculated one from the Materials Project", "slab": {"atoms": 68, "thickness_A": 13.4, "surface_cell": {"a": 8.13, "b": 8.71, "gamma": 117.8}}}, "values": {"mean_surface_energy_J_per_m2": 0.96, "work_function_eV": [8.74, 5.41], "mean_tensile_surface_stress_averaged_over_directions_N_per_m": -0.1, "outer_atoms_move_out_from_slab_middle_A": [{"O": -0.02}, {"O": -0.2}], "moment_within_spheres_of_topmost_atoms_μB": [{"Cr": 1.84, "Ni": 1.71}, {"Cr": 2.3, "Ni": 1.41}], "their_moment_within_spheres_in_the_crystal_μB": [{"Cr": 2.19, "Ni": 1.79}, {"Cr": 2.34, "Ni": 1.79}]}, "ground_state": {"method": "r²SCAN", "program": "dft", "energy_above_hull_meV_per_atom": 10, "magnetic_order": "ferrimagnetic"}, "notes_on_the_results": {"notes": ["Relaxing moves O atoms by up to 1.3 Å, so the values are of a face that has rearranged, and may no longer end as it was cut.", "Another cut of this face gives 0.79 J/m², as the mean of its two sides.", "The remaining notes are on the crystal's structure and ground state.", "The ground state's Fermi level lies less than 0.1 eV below a gap of about 2.6 eV, with 1 hole between them for every 34 atoms. A functional without exact exchange, or a high symmetry, can spread out a carrier that the real crystal traps."]}, "run_times": {"this_property": ["The learned potential PET-OMat, first guess at the structure, which DFT may not use (34 atoms): 15 s on 4 vCPUs (AMD EPYC).", "The learned potential PET-OMat, screening and relaxations of candidate slabs, 4 runs: from 2.5 min (at most 96 atoms, 1 face) to 10 min (at most 198 atoms, 10 faces) on 16 vCPUs (Intel Xeon), summing to 20 min.", "r²SCAN relaxation in a fixed cell, 4 runs (68 atoms, 25 k-points, spin-polarised, cell with vacuum): from 2.7 min (10 steps) to 20 min (13 steps) on 16 vCPUs, summing to 32 min.", "r²SCAN single point, 7 runs (spin-polarised): from 4.3 min to 9.5 min (both of those: 68 atoms, 49 k-points, cell with vacuum) on 16 vCPUs, summing to 48 min.", "r²SCAN single point with band energies (68 atoms, 49 k-points, bands at 20 k-points, spin-polarised, cell with vacuum): 7.1 min on 16 vCPUs (Intel Xeon).", "Together these used 28 vCPU-hours.", "These runs were for 4 cuts of its faces together."]}}